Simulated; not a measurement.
{"formula": "C8H14S4", "space_group": "P-1", "property": "Bader charges", "method": {"name": "r²SCAN+rVV10, with Bader's analysis of the density", "program": "our DFT code", "known_error": "In our tests on over 100 crystals, our DFT code's and VASP's mean charges of an element differed by 0.01 e in the median, and by about 0.3 e at most, in perchlorates, where our DFT code's match a calculation with all the electrons."}, "notes": ["Sites are numbered by element in the order of the structure's list, and are given only where an element's atoms differ by 0.05 e or more.", "A Bader charge is not an oxidation state: in a salt it's usually smaller, and in an alloy it also counts how the atoms share the space.", "Our own script averages the atoms' charges, and gives any maximum of the density on a bond between two like atoms of a non-metal or metalloid to those atoms.", "The remaining notes are on the crystal's structure and ground state.", "In a crystal of molecules, the gap in r²SCAN+rVV10 was typically 35 to 45% narrower than by G₀W₀ in our tests."], "structure": {"cell": {"a": 6.314, "b": 7.192, "c": 12.252, "alpha": 101.05, "beta": 97.53, "gamma": 104.74}, "sites": [["C", "2i", 0.0679, 0.4929, 0.322], ["C", "2i", 0.0528, 0.8829, 0.709], ["C", "2i", 0.0593, 0.703, 0.7617], ["C", "2i", 0.185, 0.1182, 0.3353], ["C", "2i", 0.1804, 0.7728, 0.9944], ["C", "2i", 0.3276, 0.6579, 0.943], ["C", "2i", 0.3585, 0.1372, 0.6266], ["C", "2i", 0.4313, 0.2014, 0.754], ["H", "2i", 0.0426, 0.6157, 0.2868], ["H", "2i", -0.0074, 0.4974, 0.5981], ["H", "2i", 0.1271, 0.7226, 0.0678], ["H", "2i", 0.1797, -0.0067, 0.3742], ["H", "2i", 0.2465, 0.5083, 0.3396], ["H", "2i", 0.2749, 0.2538, 0.3987], ["H", "2i", 0.2626, 0.9317, 0.0184], ["H", "2i", 0.2772, 0.106, 0.2662], ["H", "2i", 0.2483, 0.2186, 0.5957], ["H", "2i", 0.2576, 0.4993, 0.9348], ["H", "2i", 0.4401, 0.8637, 0.2165], ["H", "2i", 0.4968, 0.7075, 0.9931], ["H", "2i", 0.4904, 0.3625, 0.783], ["H", "2i", 0.5003, 0.1547, 0.5829], ["S", "2i", 0.0702, 0.2817, 0.111], ["S", "2i", 0.1868, 0.1194, 0.8137], ["S", "2i", 0.2127, 0.8754, 0.5926], ["S", "2i", 0.3525, 0.7111, 0.8061]], "relaxed_in": "r²SCAN+rVV10", "starting_structure": "a measured one from the Crystallography Open Database"}, "values": {"mean_charges_e": {"C": -0.07, "H": 0.05, "S": -0.02}, "charges_of_unlike_sites_e": {"C1": -0.02, "C2": -0.1, "C3": -0.1, "C4": -0.01, "C5": -0.08, "C6": -0.09, "C7": -0.08, "C8": -0.09, "H1": 0.05, "H2": 0.02, "H3": 0.06, "H4": 0.03, "H5": 0.01, "H6": 0.02, "H7": 0.07, "H8": 0.04, "H9": 0.06, "H10": 0.04, "H11": 0.05, "H12": 0.07, "H13": 0.08, "H14": 0.05}, "mean_basin_volumes_Å3": {"C": 8.5, "H": 6.3, "S": 24.3}}, "ground_state": {"method": "r²SCAN+rVV10", "program": "our DFT code", "energy_above_hull_meV_per_atom": 91, "magnetic_order": "none"}, "notes_on_the_results": {"notes": ["The basins leave out 2% of the cell, where the density is under 0.001 electrons per bohr³.", "The remaining notes are on the crystal's structure and ground state.", "Its volume ends 6% smaller than in the measured structure from which it began. The calculation leaves out thermal and zero-point expansion."]}, "run_times": {"this_property": ["Our DFT code, r²SCAN+rVV10 single point with Bader charges (52 atoms, 90 k-points): 29 s on 16 vCPUs (Intel Xeon)."]}}